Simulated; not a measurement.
{"formula": "YScNi2", "space_group": "P4/mmm", "property": "orbital make-up of the electronic states", "method": {"name": "r²SCAN, with Löwdin's projections of the states", "program": "our DFT code", "known_error": "In our tests on 61 crystals, our DFT code and VASP agreed within 0.05 eV on a centre and 1 point on a share nine times in ten, but another choice of orbitals often changes a share by 10 to 60% of itself, and typically moves a centre by 0.1 eV, or by 0.3 for an early metal's d and 0.7 for a metal's p."}, "notes": ["Our DFT code projects the states on free atoms' orbitals, made orthogonal by Löwdin's method, and our own script averages over energy, so counts and shares are approximate.", "A shell's centre is the mean energy of the middle 80% of its filled states, over all its element's atoms, and its marks are the means around their 10% and 90% points. Its count includes its share of the bonds, so a formally empty shell has one too.", "Energies are from the Fermi level, and states are counted down to −12 eV, or −17 for Y 4d and Sc 3d. A shell may have gaps between its marks, so its centre is a mean and needn't be a level. Weight in a distant band can pull a mark far out, and the centre too.", "Densities of states are of both spins, and are converged to about 5%, except beside narrow peaks and in dips. Those at the Fermi level are averaged over about 0.1 eV, so beside a steep edge they take in its tail.", "The rest of the states lies in shells that aren't named, such as most elements' outer s, or in no orbital, as between the atoms. Most metals' empty p shells aren't projected on, so their neighbours' counts and shares take in part of that weight.", "The d shells of Y and Sc are wide enough to take in part of the neighbours' states, so their weight in the filled states and at the Fermi level can be too high."], "structure": {"cell": {"a": 3.257, "c": 6.523}, "sites": [["Y", "1a", 0, 0, 0], ["Sc", "1b", 0, 0, 0.5], ["Ni", "2h", 0.5, 0.5, 0.2785]], "relaxed_in": "r²SCAN", "starting_structure": "a calculated one from the Alexandria database"}, "values": {"filled_shells": {"Y 4d": {"electrons_per_atom": 2.3, "centre_eV": -2.23, "lower_mark_eV": -3.8, "upper_mark_eV": -0.5}, "Sc 3d": {"electrons_per_atom": 1.9, "centre_eV": -2.14, "lower_mark_eV": -3.6, "upper_mark_eV": -0.4}, "Ni 3d": {"electrons_per_atom": 8.9, "centre_eV": -1.94, "lower_mark_eV": -2.7, "upper_mark_eV": -1.1}}, "states_at_the_fermi_level_per_eV_per_atom": 0.66, "mean_states_per_eV_per_atom_in_ranges_from_the_fermi_level": {"−1.5 to 0 eV": 0.81, "−0.3 to 0 eV": 0.66, "0 to 0.3 eV": 0.71, "0 to 1.5 eV": 0.97}, "shares_at_the_fermi_level_percent": {"Ni 3d": 33, "Y 4d": 22, "Sc 3d": 22, "the rest": 22}, "states_at_the_fermi_level_per_eV_per_atom_of_its_element": {"Y 4d": 0.59, "Sc 3d": 0.59, "Ni 3d": 0.44}}, "ground_state": {"method": "r²SCAN", "program": "our DFT code", "energy_above_hull_meV_per_atom": 45, "magnetic_order": "none"}, "notes_on_the_results": {"notes": ["Within 1.5 eV of the Fermi level the density of states, per eV and atom and averaged over about 0.1 eV, is highest (3.06) at the lower end of that range. Within 1.5 eV of the Fermi level it is lowest (0.57) at −0.80 eV.", "The remaining notes are on the crystal's structure and ground state.", "Another structure of this formula, one from Alexandria in space group Amm2, lies 7 meV per atom below the crystal."]}, "run_times": {"this_property": ["Our DFT code, r²SCAN single point with density of states (4 atoms, 726 k-points, 4,000-point k-mesh for the density of states): 35 s on 4 vCPUs (Intel Xeon)."]}}